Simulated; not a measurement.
{"formula": "Sr2O(CN2)", "space_group": "R-3m", "property": "point defect", "of": {"defect": "O on N's site"}, "method": {"name": "HSE06 supercell at one k-point, with the atoms held where r²SCAN left them after a search in PBEsol, and corrected for its size", "program": "VASP 6.6.1, with our DFT code for the band gap and the permittivities, and pydefect 0.10.1 for the correction"}, "notes": ["Charges from +1 to −3 were calculated, in a supercell of 48 atoms whose images lie 9.9 Å apart. There, at one mean-value k-point, away from Γ, VASP relaxed 19 defect structures with PBEsol, and then, with r²SCAN, the best at each charge that the defect held. A relaxation stops, often at its first step in the second functional, once it is predicted to gain under 4 meV more in the first or 8 meV in the second, and that gain is counted. One that runs out of steps may have up to 50 meV left. The size correction (after Kumagai and Oba) uses a static permittivity of 10.6 to 11.8 by axis.", "Only the nearest neighbours are listed, so longer bonds may be left out.", "The remaining notes are on the crystal's structure and ground state.", "The gap in r²SCAN is typically 20 to 30% too narrow, by our tests."], "caution": "Some of these results are doubtful; see the notes after them.", "values": {"host_band_gap_eV": 4.91, "stable_charges": [1, -1], "transition_levels": [{"charges": "+1/-1", "above_valence_band_eV": 3.14, "below_conduction_band_eV": 1.78}]}, "structure": {"cell": {"a": 3.806, "c": 24.217}, "sites": [["Sr", "6c", 0, 0, 0.2268], ["C", "3a", 0, 0, 0], ["O", "3b", 0, 0, 0.5], ["N", "6c", 0, 0, 0.0507]], "relaxed_in": "r²SCAN", "starting_structure": "a calculated one, made by putting other elements into a structure from the Materials Project or the Crystallography Open Database and relaxing it with the learned potential PET-OMat"}, "ground_state": {"method": "r²SCAN", "program": "our DFT code", "energy_above_hull_meV_per_atom": 27, "magnetic_order": "none"}, "notes_on_the_results": {"notes": ["VASP then ran HSE06 on five of the defect's structures and on the perfect cell, with the atoms held. Those are the states that were stable in r²SCAN or might become so, and the hybrid hasn't tested any other charge. The valence-band top is the perfect cell's highest level, moved by r²SCAN's step from its k-point to the true top, and the gap of 4.9 eV is HSE06's by our DFT code.", "As the Fermi level rises through the gap, the defect's charge goes from +1 to −1. (+1/−1) lies 3.14 eV above the valence-band top and 1.78 eV below the conduction-band bottom. It takes more than one electron at once (negative U), and there the charge 0 lies 0.37 eV higher.", "Counting from the valence-band top, the study from r²SCAN's energies, in the same gap, has (+1/−1) at 3.00 eV; (−1/−2) at 4.76 eV.", "At a charge of +1, it has 1 C at 1.22 Å, where N had 1 C at 1.23 Å. At a charge of −1, it has 4 Sr at 2.24 to 2.53 Å, where N had 1 C at 1.23 Å (of which 1 C is now 2.89 Å away), and lies 1.4 Å off the site, and one C atom has moved 0.8 Å off its site.", "At a charge of −2, HSE06 leaves a force of 0.8 eV/Å, net of any in the perfect cell, on an atom of a localised state that misses being stable by 0.04 eV, so that state might gain up to some tenths of an eV by relaxing.", "HSE06 often makes so wide a gap too narrow, by a few tenths of an eV or, in the widest, by over 2 eV, so levels may lie further from one edge or both than is given, and one just inside the true gap may be missed."], "on_the_method": {"known_error": "This sort of defect wasn't checked systematically, but donors' levels deeper than 0.1 eV were 0.3 eV from measured ones on average, and anion vacancies' 0.5 eV."}}, "run_times": {"this_property": ["Our DFT code, r²SCAN single point (6 atoms, 100 k-points): 4 s on 4 vCPUs (AMD EPYC).", "Our DFT code, HSE06 single point with band energies (6 atoms, 50 k-points, bands at 2 k-points): 16 s on 16 vCPUs (AMD EPYC).", "Our DFT code, r²SCAN single point with band energies (6 atoms, 256 k-points, bands at 4 k-points): 6 s on 4 vCPUs (AMD EPYC).", "Our DFT code, r²SCAN DFPT Γ-point phonons, permittivity and Born charges with their ground state (6 atoms, 100 k-points, further k-points of its own for the field's response): 22 s on 4 vCPUs (AMD EPYC).", "pydefect, finite-size charge corrections, 24 runs: 2 to 3 s each on 4 vCPUs, summing to 56 s.", "Its runs, timed or not, include those on the perfect crystal, and the semilocal search for the defect's structures."]}}